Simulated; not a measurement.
{"material": "amorphous SiO₂/largely crystalline HfO₂ with an oxide layer of 75% Y and 25% Nb", "family": "dipole layers between amorphous silica and largely crystalline hafnia", "design": {"dopant": "Nb", "codopant": "Y", "share": 75}, "added_cations_1e14_per_cm2": {"Nb": 1.81, "Y": 5.44}, "method": "Learned potentials made this structure. NEP89 quenched the two films, and PET-MAD relaxed them, and then, with every mass set to 25 u, melted the middle of the stack at 5000 K, held it at 3200 K for 4.5 ps, cooled it to 1400 K in 9 ps and then to 100 K, and relaxed it. r²SCAN at 500 eV (PAW, Γ point, dipole correction) then relaxed it for up to 12 steps, towards 0.12 eV/Å. Atoms tagged 0 stayed where the potentials put them, and those tagged 2 moved as one body. The undoped stacks' and crystalline oxides' values were calculated beforehand in the DFT code, with the same PAW files. A threshold shift is the vacuum step of a blank, which is the same stack with a layer of HfO₂, less this stack's.", "check_against_measurements": "This method missed its check: for six elements, differences between mean shifts were 0.32 V off, where 0.25 was allowed and predicting no change gives 0.44. That supports a large change's direction, and not its size. The other quantities are unchecked. No measured shift was compared for Nb. Measured with Y alone, in other stacks: −0.14 V for 0.1 nm of its oxide, and −0.22 V for 0.7 nm (Zheng et al., IEEE Transactions on Electron Devices, 2022).", "limits": "There is no silicon channel, gate metal or fixed charge, and the layer was put at the interface by hand. The potentials have no explicit long-range electrostatics. PET-MAD's energies favour large dipoles more than r²SCAN's do, so it probably exaggerates differences between layers. The slab's free faces can set its gap. The melt's height is fixed by an assumed volume for each oxide, which the added thickness mostly repeats.", "note": "This is one small glass. Its step scatters from glass to glass by 0.6 to 1.2 V, depending on the layer, so only the mean of many is a prediction. A state's shares are as the DFT code divides it among the atoms, and another division would give other shares.", "zero_of_the_shifts": "The blank only adds HfO₂ to HfO₂, which should shift nothing, yet its vacuum step lies 0.26 ± 0.05 V from that of the stack with no layer, for an unknown cause. So the zero of these shifts is unsure by about that much, and those from the blank were mostly more negative than the measured ones.", "threshold_shift_of_all_cells_V": {"mean": -0.374, "standard_error": 0.071, "cells": 128, "mean_from_the_stack_with_no_layer": -0.109}, "r2SCAN": {"vacuum_step_hafnia_less_silica_eV": -0.804, "slab_gap_eV": 3.692, "highest_filled_state_shares": {"O": 0.94, "Si": 0.0, "Hf": 0.05, "Nb": 0.0, "Y": 0.0}, "lowest_empty_state_shares": {"O": 0.32, "Si": 0.0, "Hf": 0.14, "Nb": 0.5, "Y": 0.04}, "threshold_shift_V": 0.257, "largest_force_left_eV_per_angstrom": 0.095, "dopants": {"Nb": {"effective_coordination_number": 4.43, "oxygen_bond_angstrom": 1.908, "share_of_its_oxygens_on_Si": 0.11, "share_of_its_oxygens_on_Hf": 0.56}, "Y": {"effective_coordination_number": 5.14, "oxygen_bond_angstrom": 2.251, "share_of_its_oxygens_on_Si": 0.41, "share_of_its_oxygens_on_Hf": 0.56}}, "Si_O_Si_bridges": 42, "oxygens_on_one_Si": 11, "O_O_bonds": 0}, "structure_from_the_learned_potentials": {"cell_angstrom": [10.5, 10.5, 29.0], "elements": "O O Si Si O O O O O Si O O O Si Si Si O O Si O Si O O Si O Si O Si O O O O O O O Si Si O Si O Si Si Si O O O Si Si O Si O O O O Si O O Si O O O O O O Si O O O O O Si O Hf O O O O Hf Hf Hf O O O O O Hf O Hf O Hf O O O O Hf Hf O O Hf O O O Hf Hf Hf O O O O Hf O O Hf O O Hf Hf O O O O O O O O Hf O Hf O O O O Hf O O O Hf Hf O Hf O O Hf O Nb O O Y O O O Y Y Nb O O O Y O O Y O O Y O O", "tags": "0101110001010011111010110011101101100000001000010100000110111011010100112212122211112121211122221212111212221122211211221221111211121221222112121111111111111111111111", "positions_angstrom": [[4.548, 9.423, 6.057], [9.85, 3.624, 9.153], [1.286, 8.733, 8.666], [0.826, 2.707, 9.427], [5.147, 3.398, 12.985], [3.34, 0.805, 10.293], [8.358, 1.677, 8.228], [8.595, 7.397, 7.521], [8.01, 4.345, 7.333], [4.292, 6.539, 10.047], [7.079, 8.586, 5.568], [0.588, 2.125, 10.856], [4.397, 6.359, 8.444], [4.321, 5.8, 6.948], [5.229, 2.791, 14.524], [2.547, 10.209, 11.196], [9.025, 8.671, 9.894], [7.388, 5.765, 15.852], [9.415, 4.794, 10.561], [0.946, 1.65, 8.21], [9.358, 7.388, 8.971], [2.76, 8.645, 7.979], [5.899, 1.2, 9.436], [4.43, 4.046, 11.69], [8.089, 6.135, 5.342], [7.242, 4.876, 5.988], [9.651, 0.164, 11.608], [4.378, 1.773, 9.538], [6.782, 3.047, 15.067], [6.336, 0.711, 5.086], [4.928, 7.925, 10.367], [2.685, 6.306, 10.343], [6.229, 2.314, 7.125], [8.478, 4.072, 11.573], [1.624, 0.423, 12.414], [0.662, 1.818, 6.599], [0.393, 9.435, 5.992], [3.767, 2.085, 8.059], [6.037, 2.273, 5.527], [2.039, 2.406, 6.023], [8.977, 3.139, 7.796], [6.831, 1.205, 8.126], [0.184, 1.249, 12.183], [0.237, 0.528, 5.693], [6.647, 10.227, 7.504], [4.456, 2.57, 5.386], [3.451, 2.866, 6.642], [8.82, 9.295, 11.415], [1.895, 8.942, 5.55], [1.95, 4.938, 10.746], [9.952, 2.892, 6.514], [6.951, 3.549, 5.016], [3.434, 4.455, 6.924], [9.718, 8.455, 5.398], [8.378, 7.651, 5.934], [4.568, 3.095, 10.408], [1.923, 3.879, 9.463], [3.227, 8.516, 6.405], [4.207, 3.662, 15.437], [0.395, 5.121, 11.121], [10.173, 2.2, 13.352], [3.613, 6.975, 6.077], [9.54, 5.835, 13.785], [5.015, 5.472, 11.135], [6.135, 9.835, 6.007], [8.847, 6.026, 9.708], [0.512, 7.299, 8.843], [9.45, 8.196, 12.466], [0.296, 9.447, 7.605], [5.799, 5.492, 6.382], [8.896, 7.288, 13.691], [1.566, 9.427, 10.129], [1.442, 0.148, 22.454], [5.277, 8.902, 21.975], [3.861, 9.803, 16.56], [0.074, 0.151, 23.927], [3.927, 6.801, 19.927], [9.279, 1.897, 23.555], [1.441, 7.148, 22.453], [9.279, 8.896, 23.557], [9.189, 7.98, 15.193], [7.801, 10.398, 17.835], [9.057, 3.47, 20.429], [4.998, 8.488, 14.338], [5.322, 7.151, 23.933], [9.384, 5.345, 20.01], [8.134, 0.147, 23.983], [5.53, 5.487, 19.741], [2.554, 1.898, 22.171], [2.204, 5.496, 19.541], [6.392, 3.697, 20.36], [9.328, 4.078, 16.072], [0.074, 7.15, 23.928], [8.134, 3.648, 23.982], [4.026, 8.896, 23.558], [6.69, 7.148, 22.46], [3.886, 3.956, 19.549], [0.026, 5.403, 21.97], [1.922, 1.846, 19.611], [7.802, 1.898, 22.171], [4.883, 7.23, 16.677], [1.429, 10.442, 20.377], [7.299, 4.03, 16.973], [1.441, 3.648, 22.454], [7.556, 8.726, 19.275], [8.133, 7.147, 23.984], [5.322, 0.15, 23.932], [7.803, 5.399, 22.17], [2.234, 8.133, 15.399], [5.309, 2.036, 19.814], [7.804, 8.897, 22.171], [5.322, 3.65, 23.934], [4.026, 5.397, 23.56], [2.794, 5.626, 17.614], [7.676, 7.868, 17.436], [4.027, 1.896, 23.56], [6.518, 7.605, 15.539], [1.309, 7.149, 20.4], [0.027, 8.902, 21.971], [5.276, 5.402, 21.976], [2.463, 8.634, 18.599], [0.074, 3.649, 23.926], [2.881, 3.648, 23.982], [5.469, 9.167, 18.915], [8.264, 2.484, 17.956], [8.712, 1.649, 19.749], [1.493, 3.688, 20.371], [6.691, 0.147, 22.46], [9.157, 7.457, 19.851], [5.325, 2.239, 17.783], [8.126, 5.25, 18.443], [2.882, 0.147, 23.982], [3.906, 8.957, 19.995], [0.026, 1.902, 21.969], [2.555, 8.898, 22.167], [3.751, 0.74, 19.798], [9.278, 5.398, 23.556], [6.69, 3.648, 22.46], [5.275, 1.903, 21.976], [3.818, 3.87, 17.35], [0.305, 5.406, 18.623], [2.881, 7.147, 23.981], [0.232, 8.844, 19.694], [2.554, 5.398, 22.169], [8.914, 9.62, 16.488], [2.2, 2.584, 17.715], [6.759, 0.699, 20.21], [5.773, 0.316, 16.751], [9.097, 10.036, 19.981], [9.887, 0.577, 15.962], [3.588, 9.448, 12.159], [8.749, 3.851, 13.794], [5.709, 8.414, 12.253], [3.233, 8.028, 16.895], [0.073, 1.564, 18.906], [7.169, 9.6, 15.515], [7.248, 7.271, 13.58], [10.41, 2.439, 16.95], [6.628, 7.096, 20.325], [10.2, 8.712, 17.671], [9.378, 6.355, 16.882], [5.596, 4.865, 17.808], [7.293, 9.611, 11.665], [3.385, 9.867, 14.336], [4.846, 1.208, 14.705], [2.818, 4.257, 11.947]]}, "structure_after_r2SCAN": {"cell_angstrom": [10.5, 10.5, 29.0], "elements": "O O Si Si O O O O O Si O O O Si Si Si O O Si O Si O O Si O Si O Si O O O O O O O Si Si O Si O Si Si Si O O O Si Si O Si O O O O Si O O Si O O O O O O Si O O O O O Si O Hf O O O O Hf Hf Hf O O O O O Hf O Hf O Hf O O O O Hf Hf O O Hf O O O Hf Hf Hf O O O O Hf O O Hf O O Hf Hf O O O O O O O O Hf O Hf O O O O Hf O O O Hf Hf O Hf O O Hf O Nb O O Y O O O Y Y Nb O O O Y O O Y O O Y O O", "tags": "0101110001010011111010110011101101100000001000010100000110111011010100112212122211112121211122221212111212221122211211221221111211121221222112121111111111111111111111", "positions_angstrom": [[4.548, 9.423, 6.057], [9.869, 3.652, 9.11], [1.286, 8.733, 8.666], [0.834, 2.738, 9.402], [5.138, 3.321, 12.788], [3.295, 0.979, 10.326], [8.358, 1.677, 8.228], [8.595, 7.397, 7.521], [8.01, 4.345, 7.333], [4.271, 6.603, 10.028], [7.079, 8.586, 5.568], [0.596, 2.184, 10.844], [4.397, 6.359, 8.444], [4.321, 5.8, 6.948], [5.043, 2.643, 14.289], [2.496, 10.316, 11.127], [9.018, 8.74, 9.804], [7.111, 5.608, 15.493], [9.404, 4.799, 10.515], [0.946, 1.65, 8.21], [9.357, 7.412, 8.961], [2.76, 8.645, 7.979], [5.885, 1.206, 9.434], [4.426, 4.102, 11.575], [8.089, 6.135, 5.342], [7.242, 4.876, 5.988], [9.663, 0.205, 11.527], [4.392, 1.844, 9.523], [6.575, 2.846, 14.873], [6.336, 0.711, 5.086], [4.895, 8.009, 10.262], [2.66, 6.359, 10.319], [6.229, 2.314, 7.125], [8.422, 3.965, 11.387], [1.581, 0.463, 12.394], [0.662, 1.818, 6.599], [0.393, 9.435, 5.992], [3.767, 2.085, 8.059], [6.037, 2.273, 5.527], [2.039, 2.406, 6.023], [8.977, 3.139, 7.796], [6.831, 1.205, 8.126], [0.144, 1.301, 12.152], [0.237, 0.528, 5.693], [6.647, 10.227, 7.504], [4.456, 2.57, 5.386], [3.451, 2.866, 6.642], [8.79, 9.366, 11.317], [1.895, 8.942, 5.55], [1.935, 4.974, 10.688], [9.952, 2.892, 6.514], [6.951, 3.549, 5.016], [3.434, 4.455, 6.924], [9.718, 8.455, 5.398], [8.378, 7.651, 5.934], [4.618, 3.256, 10.225], [1.916, 3.92, 9.402], [3.227, 8.516, 6.405], [3.982, 3.536, 15.13], [0.381, 5.125, 11.079], [10.096, 2.228, 13.325], [3.613, 6.975, 6.077], [9.326, 5.766, 13.455], [4.991, 5.569, 11.135], [6.135, 9.835, 6.007], [8.838, 6.069, 9.721], [0.512, 7.299, 8.843], [9.372, 8.221, 12.334], [0.296, 9.447, 7.605], [5.799, 5.492, 6.382], [8.725, 7.236, 13.45], [1.531, 9.522, 10.072], [1.073, 0.027, 22.122], [4.908, 8.781, 21.643], [3.637, 9.635, 16.3], [-0.295, 0.031, 23.595], [3.585, 6.674, 19.599], [8.91, 1.776, 23.223], [1.073, 7.027, 22.121], [8.91, 8.775, 23.225], [9.008, 7.84, 14.974], [7.536, 10.272, 17.546], [8.708, 3.301, 20.065], [4.756, 8.338, 14.105], [4.953, 7.03, 23.601], [9.01, 5.19, 19.723], [7.765, 0.026, 23.651], [5.184, 5.377, 19.417], [2.185, 1.777, 21.839], [1.86, 5.382, 19.224], [6.033, 3.586, 20.035], [9.076, 4.025, 15.825], [-0.294, 7.03, 23.596], [7.765, 3.527, 23.65], [3.658, 8.776, 23.226], [6.322, 7.027, 22.127], [3.54, 3.834, 19.2], [-0.342, 5.283, 21.638], [1.554, 1.72, 19.273], [7.433, 1.777, 21.839], [4.628, 7.055, 16.421], [1.066, 10.325, 20.048], [6.979, 3.923, 16.695], [1.073, 3.527, 22.122], [7.236, 8.594, 18.97], [7.764, 7.026, 23.652], [4.954, 0.029, 23.6], [7.434, 5.278, 21.838], [1.986, 7.977, 15.134], [4.932, 1.937, 19.494], [7.436, 8.776, 21.839], [4.954, 3.529, 23.602], [3.657, 5.276, 23.228], [2.473, 5.532, 17.292], [7.364, 7.743, 17.126], [3.658, 1.776, 23.228], [6.243, 7.457, 15.265], [0.978, 7.036, 20.076], [-0.341, 8.781, 21.639], [4.907, 5.282, 21.644], [2.162, 8.512, 18.285], [-0.295, 3.528, 23.594], [2.513, 3.528, 23.65], [5.15, 9.032, 18.623], [7.944, 2.346, 17.568], [8.36, 1.488, 19.343], [1.149, 3.56, 20.035], [6.322, 0.026, 22.128], [8.814, 7.324, 19.542], [4.976, 2.114, 17.468], [7.778, 5.14, 18.15], [2.513, 0.027, 23.65], [3.574, 8.862, 19.685], [-0.342, 1.782, 21.637], [2.186, 8.777, 21.835], [3.392, 0.612, 19.474], [8.909, 5.277, 23.224], [6.322, 3.527, 22.127], [4.907, 1.782, 21.644], [3.491, 3.754, 17.026], [-0.042, 5.298, 18.347], [2.512, 7.027, 23.649], [-0.105, 8.715, 19.395], [2.185, 5.277, 21.837], [8.648, 9.479, 16.186], [1.873, 2.463, 17.375], [6.395, 0.612, 19.845], [5.529, 0.198, 16.47], [8.752, 9.907, 19.683], [9.628, 0.407, 15.627], [3.529, 9.487, 12.004], [8.501, 3.816, 13.607], [5.653, 8.594, 12.117], [2.975, 7.842, 16.632], [-0.263, 1.419, 18.526], [6.925, 9.461, 15.208], [7.091, 7.264, 13.301], [10.123, 2.3, 16.56], [6.288, 6.961, 20.003], [9.893, 8.569, 17.398], [9.101, 6.229, 16.649], [5.266, 4.729, 17.488], [7.282, 9.756, 11.542], [3.105, 9.724, 14.144], [4.629, 1.071, 14.431], [2.818, 4.262, 11.856]]}, "run_times": ["melt and quench of 2 cells with the learned potential PET-MAD, 64 runs (166 atoms): 2,129 to 5,341 s each on 4 vCPUs (AMD EPYC, Intel Xeon).", "r²SCAN relaxation, 128 runs (166 atoms): 112 to 781 s each on 16 vCPUs (AMD EPYC, Intel Xeon).", "HSE06 single point, 4 runs (166 atoms): 390 to 720 s each on 16 vCPUs (AMD EPYC, Intel Xeon)."]}